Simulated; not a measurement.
{"formula": "CaTe2O5", "space_group": "P2_1/c", "property": "point defect", "of": {"defect": "interstitial Ca"}, "method": {"name": "DD-RSH-CAM supercell at one k-point, with the atoms held where r²SCAN left them after a search in PBEsol, and corrected for its size", "program": "VASP 6.6.1, with our DFT code for the band gap and the permittivities, and pydefect 0.10.1 for the correction"}, "notes": ["Charges from +2 to 0 were calculated, in a supercell of 64 atoms whose images lie 11.1 Å apart. There, at one mean-value k-point, away from Γ, VASP relaxed seven defect structures with PBEsol, and then, with r²SCAN, the best at each charge that the defect held. A relaxation stops, often at its first step in the second functional, once it is predicted to gain under 4 meV more in the first or 8 meV in the second, and that gain is counted. One that runs out of steps may have up to 50 meV left. The size correction (after Kumagai and Oba) uses a static permittivity of 8.5 to 19.4 by axis.", "VASP then ran DD-RSH-CAM on four of the defect's structures and on the perfect cell, with the atoms held. Those are the states that were stable in r²SCAN or might become so, and the hybrid hasn't tested any other charge. The valence-band top is the perfect cell's highest level, moved by r²SCAN's step from its k-point to the true top, and the gap of 6.2 eV is DD-RSH-CAM's by our DFT code. These values leave out spin–orbit coupling, which hardly changes the ground state's gap. DD-RSH-CAM's share of exact exchange falls from 100% at short range to 28% at long range, which is the inverse of the crystal's electronic permittivity, and is half way between at 0.4 Å.", "Only its likeliest places were calculated, so a lower one may have been missed. Only the nearest neighbours are listed, so longer bonds may be left out.", "In our tests on nine oxides of Zn, Cd or main-group metals, DD-RSH-CAM's gap was always wider than the measured one, by 0.7 eV on average. So this gap may be too wide, and levels may lie nearer one edge or both than is given.", "The remaining notes are on the crystal's structure and ground state.", "The gap in r²SCAN is typically 20 to 30% too narrow, by our tests."], "caution": "Some of these results are doubtful; see the notes after them.", "values": {"host_band_gap_eV": 6.19, "stable_charges": [2, 0], "further_charges_may_be_stable": true, "transition_levels": [{"charges": "+2/0", "above_valence_band_eV": 4.6, "below_conduction_band_eV": 1.59}]}, "structure": {"cell": {"a": 9.469, "b": 5.735, "c": 11.093, "beta": 114.76}, "sites": [["Ca", "4e", 0.0221, 0.2012, 0.1396], ["Te", "4e", 0.2612, 0.6809, 0.2215], ["Te", "4e", 0.3492, 0.143, 0.4901], ["O", "4e", 0.1171, 0.6428, 0.5866], ["O", "4e", 0.1391, 0.511, 0.2855], ["O", "4e", 0.2043, 0.522, 0.8453], ["O", "4e", 0.2253, 0.0883, 0.5977], ["O", "4e", 0.4779, 0.6066, 0.0909]], "relaxed_in": "r²SCAN", "starting_structure": "a measured one from the Crystallography Open Database"}, "ground_state": {"method": "r²SCAN", "program": "our DFT code", "energy_above_hull_meV_per_atom": 0, "magnetic_order": "none"}, "notes_on_the_results": {"notes": ["As the Fermi level rises through the gap, the defect's charge goes from +2 to 0. (+2/0) lies 4.60 eV above the valence-band top and 1.59 eV below the conduction-band bottom. It takes more than one electron at once (negative U), and there the charge +1 lies 0.28 eV higher. No negative state was found to be stable in the gap.", "Counting from the valence-band top, the study from r²SCAN's energies, in HSE06's gap of 4.7 eV, has (+2/+1) at 3.10 eV; (+1/0) unsettled at 3.92 eV. That puts (+2/+1) 1.62 eV below HSE06's conduction-band bottom. That study's energy at a charge of +1 isn't plain r²SCAN's, whose self-interaction tends to spread a carrier. The trapped electron's energy is taken from its orbital, as calculated in the same structure without that carrier. Not all of that study's levels are settled.", "At a charge of +2, it has 4 O at 2.27 to 2.38 Å. At a charge of 0, it has 4 O at 2.28 to 2.39 Å, and one O atom has moved 0.8 Å away from it.", "At a charge of 0, DD-RSH-CAM leaves a force of 1.3 eV/Å, net of any in the perfect cell, on an atom, so that state might gain up to some tenths of an eV by relaxing. With self-interaction taken out, the study in r²SCAN traps an electron 1.62 eV from the conduction-band bottom, at a charge of +1. Methods can differ by half an eV or more on such a carrier, even on one structure.", "No run was made at a negative charge, since the search stops where PBEsol shows no level of the defect's own for more electrons, so such a state isn't ruled out."], "on_the_method": {"known_error": "This sort of defect wasn't checked systematically, but donors' levels deeper than 0.1 eV were 0.4 eV from measured ones on average, and anion vacancies' 0.2 eV."}}, "run_times": {"this_property": ["Our DFT code, r²SCAN DFPT permittivity and Born charges with their ground state (32 atoms, 16 k-points, further k-points of its own for the field's response): 33 s on 16 vCPUs (AMD EPYC).", "Our DFT code, RPA@r²SCAN dielectric matrix at one q-point with its ground state (32 atoms, 2 k-points, 2,282 empty bands, 100 eV screening cutoff): 6.0 min on 16 vCPUs (Intel Xeon).", "Our DFT code, DD-RSH-CAM single point (32 atoms, 12 k-points): 1.8 min on 16 vCPUs (Intel Xeon 6975P-C).", "Our DFT code, DD-RSH-CAM's screened stand-in single point with band energies (32 atoms, 12 k-points, bands at 1 k-point): 2.0 min on 16 vCPUs (AMD EPYC).", "Our DFT code, r²SCAN single point (32 atoms, 16 k-points): 23 s on 4 vCPUs (Intel Xeon 6975P-C).", "Our DFT code, HSE06 single point with band energies (32 atoms, 12 k-points, bands at 1 k-point): 3.1 min on 16 vCPUs (AMD EPYC).", "Our DFT code, r²SCAN single point with band energies (32 atoms, 45 k-points, bands at 4 k-points): 37 s on 16 vCPUs (Intel Xeon).", "Our DFT code, r²SCAN DFPT Γ-point phonons, permittivity and Born charges with their ground state (32 atoms, 16 k-points, further k-points of its own for the field's response): 2.4 min on 16 vCPUs (Intel Xeon).", "pydefect, finite-size charge corrections, 18 runs: 2 to 4 s each on 4 vCPUs, summing to 45 s.", "Its runs, timed or not, include those on the perfect crystal, and the semilocal search for the defect's structures."]}}